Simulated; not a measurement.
{"formula": "Zn2(BO3)Br", "space_group": "R-3c", "property": "band gap", "method": {"name": "HSE06, without phonons or spin–orbit coupling, but for the values that name the coupling", "program": "dft", "known_error": "In our tests on crystals other than halides to which it gave 4 to 6 eV, HSE06 missed 14 measured band gaps by 0.4 eV on average, nearly always too narrow, and 28 edges of absorption by as much, either way."}, "notes": ["The change that spin–orbit coupling makes to the gap is from HSE06 made self-consistent with it."], "structure": {"cell": {"a": 4.979, "c": 36.969}, "sites": [["Zn", "12c", 0, 0, 0.0654], ["B", "6a", 0, 0, 0.25], ["O", "18e", 0.2758, 0, 0.25], ["Br", "6b", 0, 0, 0]], "relaxed_in": "r²SCAN", "starting_structure": "a calculated one, made by putting other elements into a structure from the Materials Project or the Crystallography Open Database and relaxing it with the learned potential PET-OMat"}, "values": {"band_gap_eV": 4.77, "gap_type": "direct", "valence_top_at": "Γ", "conduction_bottom_at": "Γ", "least_direct_gap_eV": 4.77, "band_gap_with_spin_orbit_eV": 4.61, "least_direct_gap_with_spin_orbit_eV": 4.61}, "ground_state": {"method": "r²SCAN", "program": "dft", "energy_above_hull_meV_per_atom": 23, "band_gap_eV": 3.82, "magnetic_order": "none"}, "run_times": {"this_property": ["HSE06 single point with band energies (14 atoms, 25 k-points, bands at 4 k-points): 18 s on 16 vCPUs (Intel Xeon).", "r²SCAN+SOC single point with band energies (14 atoms, 32 k-points, with a search for the band edges over many further k-points): 13 s on 16 vCPUs (Intel Xeon).", "HSE06+SOC single point (14 atoms, 25 k-points): 89 s on 16 vCPUs (Intel Xeon).", "Together these used 32 vCPU-minutes."]}}